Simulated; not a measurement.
{"formula": "Mn2Co4GaAl", "space_group": "P4/mmm", "property": "Bader charges", "method": {"name": "r²SCAN, with Bader's analysis of the density", "program": "our DFT code", "known_error": "In our tests on over 100 crystals, our DFT code's and VASP's mean charges of an element differed by 0.01 e in the median, and by about 0.3 e at most, in perchlorates, where our DFT code's match a calculation with all the electrons."}, "notes": ["A Bader charge is not an oxidation state: in a salt it's usually smaller, and in an alloy it also counts how the atoms share the space.", "Our own script averages the atoms' charges, and gives any maximum of the density on a bond between two like atoms of a non-metal or metalloid to those atoms.", "Electrons between the atoms, as in an electride, count as an atom's unless the density has a maximum there.", "The remaining notes are on the crystal's structure and ground state.", "r²SCAN puts the magnetic metals Cr, Fe and Co too low in energy beside many of their compounds, so one that has been made can seem unstable, most of all where that element is among its competing phases.", "r²SCAN can give a metal moments that are too large, or that the real one lacks, and can choose the wrong order."], "values": {"mean_charges_e": {"Mn": 0.49, "Co": -0.78, "Ga": 0.21, "Al": 1.94}, "mean_basin_volumes_Å3": {"Mn": 10.4, "Co": 13.4, "Ga": 11.6, "Al": 5.3}}, "structure": {"cell": {"a": 4.008, "c": 5.673}, "sites": [["Mn", "1a", 0, 0, 0], ["Mn", "1d", 0.5, 0.5, 0.5], ["Co", "4i", 0, 0.5, 0.2487], ["Ga", "1b", 0, 0, 0.5], ["Al", "1c", 0.5, 0.5, 0]], "relaxed_in": "r²SCAN", "starting_structure": "a calculated one from the Open Quantum Materials Database"}, "ground_state": {"method": "r²SCAN", "program": "our DFT code", "energy_above_hull_meV_per_atom": 7, "magnetic_order": "ferromagnetic"}, "run_times": {"this_property": ["Our DFT code, r²SCAN single point with Bader charges (8 atoms, 864 k-points, spin-polarised): 77 s on 4 vCPUs (AMD EPYC)."]}}